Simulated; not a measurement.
{"formula": "LaP3O9", "space_group": "Cc", "property": "spin–orbit splittings at the band edges", "method": {"name": "r²SCAN with spin–orbit coupling", "program": "dft", "known_error": "In our tests on 11 semiconductors with no atom heavier than tellurium, r²SCAN's split-off energies were typically 5% under the measured ones (in Carrier and Wei, arXiv:cond-mat/0403409), while its gaps are usually too narrow, and its spin splittings have had only one test against measurement (Sakano et al., arXiv:1205.3005)."}, "notes": ["The bands, and so the gap, were made self-consistent with spin–orbit coupling, with no atom moved.", "Coordinates of k are in the reciprocal axes of the conventional cell.", "The remaining notes are on the crystal's structure and ground state.", "The gap in r²SCAN is typically 20 to 30% too narrow, by our tests."], "caution": "The crystal's structure or ground state is in some doubt; see the notes after the results.", "values": {"r²SCAN_gap_without_the_coupling_eV": 6.0, "r²SCAN_gap_with_the_coupling_eV": 5.93, "valence_top_at": "near k = (0.42, 0, 0.25)", "conduction_bottom_at": "near k = (0, 0.06, 0)", "valence_spin_splitting_meV": 5, "conduction_spin_splitting_meV": 1, "conduction_spin_splitting_coefficient_α_eV_Å": "under 0.05"}, "structure": {"cell": {"a": 14.829, "b": 6.913, "c": 10.387, "beta": 127.85}, "sites": [["La", "4a", 0, 0.2304, 0], ["P", "4a", 0.1585, 0.4086, 0.8389], ["P", "4a", 0.2568, 0.0953, 0.7739], ["P", "4a", 0.339, 0.3943, 0.6543], ["O", "4a", 0.0865, 0.3095, 0.8738], ["O", "4a", 0.1014, 0.4971, 0.6753], ["O", "4a", 0.1375, 0.0297, 0.645], ["O", "4a", 0.2302, 0.4242, 0.4688], ["O", "4a", 0.258, 0.2649, 0.8799], ["O", "4a", 0.3055, 0.1943, 0.6891], ["O", "4a", 0.3426, 0.0503, 0.3896], ["O", "4a", 0.3483, 0.4498, 0.2611], ["O", "4a", 0.4408, 0.3606, 0.6605]], "relaxed_in": "r²SCAN", "starting_structure": "a guess, made by putting other elements into another crystal's structure, and relaxing or resizing it with learned potentials"}, "ground_state": {"method": "r²SCAN", "program": "dft", "energy_above_hull_meV_per_atom": 28, "magnetic_order": "none"}, "notes_on_the_results": {"notes": ["Without the coupling, neither edge is a threefold level that lies clear of the other bands, so no split-off energy is given.", "Spins at the valence edge: the band's two branches lie 4.8 meV apart. The edge lies 0.185 Å⁻¹ from the zone-boundary point k = (0, 0, 0.5), where time reversal makes them meet, and 34 meV higher than the band there. That is more than the splitting, so the edge has been moved by something else, and no linear coefficient describes it. Close to that point the band's branches part by 2αk, with α of 0.41 eV Å roughly along [1 0 −3] and next to nothing across it, which doesn't count as the edge's.", "Spins at the conduction edge: the band's two branches lie 1.3 meV apart. The edge lies 0.051 Å⁻¹ from Γ, where time reversal makes them meet, and under 1 meV lower than the band there. Near Γ they have no splitting that is linear in k, or one with a coefficient under 0.05 eV Å. The fit gives about 0.012, which is too small to be resolved here.", "The remaining notes are on the crystal's structure and ground state.", "The crystal lies 28 meV per atom above another structure of this formula, a measured one (COD 1530369) in space group C222_1."]}, "run_times": {"this_property": ["r²SCAN+SOC single point with band energies (26 atoms, 24 k-points, with a search for the band edges over many further k-points): 2.0 min on 16 vCPUs (AMD EPYC)."]}}